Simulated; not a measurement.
{"formula": "Pt13Cu3", "space_group": "Amm2", "property": "relaxed structure and formation energy", "method": {"name": "r²SCAN", "program": "dft", "known_error": "On alloys and other crystals with few anions or none in our tests, it missed measured formation enthalpies by 0.05 eV per atom and volumes by 1.5% on average. Its competing phases and elements may have used any of our builds. Put on one zero, their energies agreed within 0.13 meV per atom in nine of ten, but about one magnetic run in fifty ended in another state."}, "notes": ["A learned potential took the relaxation's first steps, and DFT finished it. No distortion of lower symmetry was looked for, except any that an order of spins or orbitals brings, so the crystal may be unstable against one.", "The values with spin–orbit coupling rest on a further run, with no atom moved. All the others leave it out.", "The hull is built from a list of measured and predicted phases of these elements, in the same method. Most of those were relaxed by a learned potential and then loosely by DFT, which in a few left the potential's cell as it was.", "In our tests the cohesive energies of 22 transition metals missed by 0.4 eV per atom on average, and a compound carries its elements' errors in proportion.", "The states at the Fermi level are averaged over about 0.1 eV.", "A label such as Pt1 counts that element's sites, in the structure's order.", "The formation energy is relative to fcc Pt and fcc Cu.", "Our list of phases has no other structure of this formula, so none was compared."], "structure": {"cell": {"a": 7.777, "b": 7.777, "c": 7.766}, "sites": [["Pt", "2a", 0, 0, 0.0001], ["Pt", "2a", 0, 0, 0.4886], ["Pt", "2b", 0.5, 0, 0.0001], ["Pt", "4c", 0.2556, 0, 0.7394], ["Pt", "4d", 0, 0.2502, 0.7432], ["Pt", "4e", 0.5, 0.2445, 0.2473], ["Pt", "8f", 0.2532, 0.2497, 0.4938], ["Cu", "2b", 0.5, 0, 0.4913], ["Cu", "4c", 0.2517, 0, 0.2471]], "relaxed_in": "r²SCAN", "before_relaxation": {"source": "a calculated one from the Alexandria database", "space_group": "Amm2", "cell": {"a": 7.732, "b": 7.901, "c": 7.915}, "sites": [["Pt", "2a", 0, 0, 0.0001], ["Pt", "2a", 0, 0, 0.4894], ["Pt", "2b", 0.5, 0, 0], ["Pt", "4c", 0.2556, 0, 0.7397], ["Pt", "4d", 0, 0.2498, 0.7439], ["Pt", "4e", 0.5, 0.2455, 0.2466], ["Pt", "8f", 0.2528, 0.2497, 0.494], ["Cu", "2b", 0.5, 0, 0.4898], ["Cu", "4c", 0.2511, 0, 0.247]]}}, "values": {"formation_energy_eV_per_atom": -0.078, "energy_above_hull_meV_per_atom": 34, "cohesive_energy_eV_per_atom": 5.42, "band_gap_eV": 0.0, "states_at_fermi_level_per_eV_per_atom": 1.25, "unenhanced_sommerfeld_coefficient_mJ_per_K2_per_mol_of_atoms": 2.95, "density_g_per_cm3": 19.28, "volume_Å3_per_atom": 14.68, "magnetic_order": "none", "formation_energy_with_spin_orbit_eV_per_atom": -0.071, "band_gap_with_spin_orbit_eV": 0.0, "states_at_fermi_level_with_spin_orbit_per_eV_per_atom": 1.16, "dimensions_of_bonding": 3, "is_polar": true, "nearest_neighbours_Å": {"Pt–Cu": 2.68, "Pt–Pt": 2.7, "Cu–Cu": 2.71}, "neighbours": {"Pt1, Pt2 and Pt5": "10 Pt at 2.71 to 2.84 Å and 2 Cu at 2.71 to 2.76 Å [cuboctahedron]", "Pt3": "10 Pt at 2.70 to 2.79 Å and 2 Cu at 2.72 Å [cuboctahedron]", "Pt4": "1 Cu at 2.71 Å and 11 Pt at 2.72 to 2.84 Å [cuboctahedron]", "Pt6": "4 Cu (1 at 2.68, 2 at 2.71 and 1 at 2.81 Å) and 8 Pt at 2.70 to 2.79 Å [cuboctahedron]", "Pt7": "9 Pt at 2.71 to 2.77 Å and 3 Cu (2 at 2.73 and 1 at 2.77 Å) [cuboctahedron]", "Cu1": "10 Pt at 2.68 to 2.81 Å and 2 Cu at 2.71 Å [cuboctahedron]", "Cu2": "1 Cu at 2.71 Å and 11 Pt at 2.71 to 2.77 Å [cuboctahedron]"}, "lowest_mixture_of_other_formulas": [{"formula": "Pt3Cu", "space_group": "Cmmm", "share_of_atoms": 0.5, "formation_energy_eV_per_atom": -0.141, "structure_is_from": "Alexandria"}, {"formula": "Pt7Cu", "space_group": "Fm-3m", "share_of_atoms": 0.5, "formation_energy_eV_per_atom": -0.082, "structure_is_from": "the Materials Project"}], "energy_above_that_mixture_meV_per_atom": 34}, "notes_on_the_results": {"notes": ["The relaxed crystal is itself among the listed phases, one from Alexandria.", "No lower state came from starting with parallel or opposed spins."]}, "run_times": {"relaxation_and_ground_state": ["The learned potential PET-MAD, first guess at the structure, which DFT may not use (16 atoms): 17 s on 4 vCPUs (Intel Xeon).", "r²SCAN single point, 2 runs (16 atoms): 35 s (150 k-points, light settings) and 71 s (36 k-points, spin-polarised) on 4 vCPUs (Intel Xeon).", "r²SCAN single point, 22 runs (16 atoms): from 17 s to 90 s (both of those: 150 k-points, spin-polarised, light settings) on 16 vCPUs (Intel Xeon), summing to 11 min.", "r²SCAN relaxation (16 atoms, 150 k-points, 5 steps): 24 s on 16 vCPUs (Intel Xeon).", "r²SCAN single point with band energies (16 atoms, 192 k-points, bands at 154 k-points): 31 s on 16 vCPUs (Intel Xeon).", "r²SCAN single point with density of states (16 atoms, 72 k-points, 576-point k-mesh for the density of states): 22 s on 16 vCPUs (Intel Xeon).", "r²SCAN+SOC single point with density of states (16 atoms, 72 k-points, 576-point k-mesh for the density of states): 90 s on 16 vCPUs (Intel Xeon).", "Together these used 3.8 vCPU-hours."]}}